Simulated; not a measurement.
{"material": "amorphous Si₀.₇Ga₀.₃O₁.₈₅ on SiGe", "family": "amorphous insulators on silicon, germanium and other cubic channels", "design": {"channel": "SiGe", "host": "Si", "guest": "Ga", "share": 0.3, "nitrogen": 0}, "what": "one periodic stack of amorphous Si₀.₇Ga₀.₃O₁.₈₅ and SiGe(001), with two interfaces", "formula": "Ga14Ge44O103Si77", "method": "A stack is periodic, with two abrupt interfaces on SiGe(001), and has no native oxide, interlayer, hydrogen or fixed charge. The insulator has just enough extra anions to take the electrons of the faces' cut bonds. The channel is an unstrained, ordered cell of eight atoms, and not a random alloy. The insulator was melted and quenched between the faces by the learned potential PET-MAD, with every mass set to 25 u, under restraints that keep the channel whole, its back bonds free of anions, the anions apart and the film unpolarised. Then r²SCAN relaxed it for up to about eight steps at one k-point, with the channel's inner planes held, and lined up the two sides by the potentials at their atoms. The insulator's edges are medians over 6 cells of the glass alone, which PET-MAD quenched and r²SCAN relaxed. They are from PBE0 with 1/ε∞ of exact exchange, in one snapshot of PET-MAD's zero-point and 300 K vibrations. The channel's edges are HSE06's at r²SCAN's lattice, with the valence edge raised as spin–orbit coupling raises r²SCAN's. The code is our DFT code, but for the channel's lattice and spin–orbit shift and the glass's ε∞, which are VASP's.", "check_against_measurements": {"summary": "This method failed its check, against internal photoemission from one group on 12 channels and photoemission from seven groups on silicon. Between channels, a change in the insulator's conduction edge over the channel's valence edge was 0.68 eV off (root mean square), where 0.5 was allowed and predicting no change gives 0.70. A change of insulator was 0.69 eV off for electrons, against 0.64, and 0.87 for holes, against 0.92. Without silica, both were about twice as far off as predicting no change. Against internal photoemission, the conduction edges of insulators other than silica lay 0.5 eV too low on silicon, on average, and 0.5 eV too high on germanium. Barriers for holes were 0.7 eV too high on average, and Al₂O₃'s and HfO₂'s on silicon 0.9 to 2.3 eV too high. Nine of the alloy channels weren't compared, SiGe among them. The channel's gap, which the barrier for electrons subtracts, is unchecked, as are the density, the permittivity and the bonds.", "properties": {}}, "caveats": ["The potential feels no long-range field, and it sets where the ions near the interface end up, and so the interface's dipole. Melting eight pairs again in r²SCAN moved their mean barriers by up to 0.7 eV, and the standard errors leave that out.", "A stack has a gap if r²SCAN gives it over 0.3 eV at its one k-point. The others are averaged in, and the mean is unsound if they are the majority.", "By our own rule, a cell is partly crystallised if its cations' strongest Bragg peak is over half a perfect crystal's. Glassy ones have 0.15 to 0.4 of it, and some lie between.", "The hybrid's gaps of these glasses can miss those of real films by about 2 eV either way. Silica's is 9.9 eV against a measured 8.9 (Afanas'ev and Stesmans, 2000)."], "this_stack": {"electron_barrier_ev": 2.672, "hole_barrier_ev": 4.502, "r2scan_gap_at_one_k_point_ev": 0.499}, "mean_of_all_stacks": {"electron_barrier_ev": 2.395, "hole_barrier_ev": 4.782, "percent_with_a_gap": 70.0}, "partly_crystallised": false, "strongest_bragg_peak_of_the_cations": 0.186, "mean_atom_of_the_channel_faces": {"bonds_to_insulator_anions": 2.125, "bonds_to_insulator_cations": 0.062, "bonds_along_the_face": 0.0, "share_with_under_four_bonds": 0.062}, "largest_force_left_ev_angstrom": 0.15, "quench_ps": 13.8, "structure_from_learned_potential": {"lattice_angstrom": [[11.106, 0.0, 0.0], [0.0, 11.106, 0.0], [0.0, 0.0, 32.857]], "sites_fractional": [["Si", 0.9821, 0.9805, 0.4248], ["Ge", 0.2787, 0.2708, 0.4201], ["Si", 0.0296, 0.523, 0.4207], ["Ge", 0.2306, 0.7386, 0.4212], ["Si", 0.5289, 0.0688, 0.4411], ["Ge", 0.7443, 0.2476, 0.4229], ["Si", 0.4674, 0.4975, 0.4233], ["Ge", 0.7621, 0.7845, 0.4169], ["Si", 0.1275, 0.3788, 0.3795], ["Ge", 0.4006, 0.1213, 0.3819], ["Si", 0.1188, 0.8808, 0.3805], ["Ge", 0.3764, 0.6326, 0.3777], ["Si", 0.6165, 0.3847, 0.3838], ["Ge", 0.8891, 0.1315, 0.3819], ["Si", 0.6155, 0.8922, 0.3778], ["Ge", 0.8817, 0.6294, 0.3809], ["Si", 0.0077, 0.2529, 0.3383], ["Ge", 0.2531, 0.0046, 0.3405], ["Si", 0.0042, 0.7524, 0.3377], ["Ge", 0.2496, 0.5033, 0.337], ["Si", 0.5079, 0.2546, 0.3384], ["Ge", 0.7525, 0.0088, 0.3384], ["Si", 0.5069, 0.7549, 0.3378], ["Ge", 0.7477, 0.5033, 0.3403], ["Si", 0.1223, 0.125, 0.2958], ["Ge", 0.3778, 0.375, 0.2958], ["Si", 0.1223, 0.625, 0.2958], ["Ge", 0.3778, 0.875, 0.2958], ["Si", 0.6223, 0.125, 0.2958], ["Ge", 0.8778, 0.375, 0.2958], ["Si", 0.6223, 0.625, 0.2958], ["Ge", 0.8778, 0.875, 0.2958], ["Si", 0.0027, 0.0, 0.2535], ["Ge", 0.2472, 0.25, 0.2535], ["Si", 0.0027, 0.5, 0.2535], ["Ge", 0.2472, 0.75, 0.2535], ["Si", 0.5027, 0.0, 0.2535], ["Ge", 0.7472, 0.25, 0.2535], ["Si", 0.5027, 0.5, 0.2535], ["Ge", 0.7472, 0.75, 0.2535], ["Si", 0.1223, 0.375, 0.2113], ["Ge", 0.3778, 0.125, 0.2113], ["Si", 0.1223, 0.875, 0.2113], ["Ge", 0.3778, 0.625, 0.2113], ["Si", 0.6223, 0.375, 0.2113], ["Ge", 0.8778, 0.125, 0.2113], ["Si", 0.6223, 0.875, 0.2113], ["Ge", 0.8778, 0.625, 0.2113], ["Si", 0.0027, 0.25, 0.169], ["Ge", 0.2472, 0.0, 0.169], ["Si", 0.0027, 0.75, 0.169], ["Ge", 0.2472, 0.5, 0.169], ["Si", 0.5027, 0.25, 0.169], ["Ge", 0.7472, 0.0, 0.169], ["Si", 0.5027, 0.75, 0.169], ["Ge", 0.7472, 0.5, 0.169], ["Si", 0.1223, 0.125, 0.1268], ["Ge", 0.3778, 0.375, 0.1268], ["Si", 0.1223, 0.625, 0.1268], ["Ge", 0.3778, 0.875, 0.1268], ["Si", 0.6223, 0.125, 0.1268], ["Ge", 0.8778, 0.375, 0.1268], ["Si", 0.6223, 0.625, 0.1268], ["Ge", 0.8778, 0.875, 0.1268], ["Si", 0.0019, 0.0036, 0.0842], ["Ge", 0.2538, 0.2432, 0.0834], ["Si", 0.0135, 0.4883, 0.0897], ["Ge", 0.246, 0.7526, 0.0841], ["Si", 0.5142, 0.993, 0.0842], ["Ge", 0.7463, 0.2426, 0.083], ["Si", 0.5025, 0.4974, 0.0815], ["Ge", 0.7534, 0.7439, 0.0838], ["Si", 0.1067, 0.3557, 0.0458], ["Ge", 0.3993, 0.1293, 0.0422], ["Si", 0.1298, 0.8886, 0.0424], ["Ge", 0.3709, 0.6264, 0.0403], ["Si", 0.6222, 0.3656, 0.0388], ["Ge", 0.866, 0.1053, 0.0394], ["Si", 0.6087, 0.8459, 0.0422], ["Ge", 0.9009, 0.6077, 0.0462], ["Si", 0.9677, 0.2561, 0.0019], ["Ge", 0.2764, 0.9989, 0.0019], ["Si", 0.0278, 0.7825, 0.9917], ["Ge", 0.2018, 0.5078, 0.0057], ["Si", 0.5282, 0.2233, 0.9929], ["Ge", 0.7685, 0.9296, 0.0009], ["Si", 0.4253, 0.7327, 0.9808], ["Ge", 0.7825, 0.4716, 0.0062], ["O", 0.6052, 0.1041, 0.9799], ["O", 0.5514, 0.4819, 0.9413], ["O", 0.6263, 0.1584, 0.6886], ["Si", 0.1946, 0.9384, 0.7177], ["Si", 0.9167, 0.6354, 0.7705], ["O", 0.3715, 0.3959, 0.4372], ["Ga", 0.7128, 0.1992, 0.8586], ["Ga", 0.517, 0.4184, 0.825], ["O", 0.1415, 0.4428, 0.642], ["Ga", 0.7429, 0.0539, 0.5562], ["O", 0.1875, 0.2204, 0.6685], ["Si", 0.1105, 0.0134, 0.5882], ["O", 0.6144, 0.4223, 0.78], ["O", 0.8784, 0.6522, 0.5101], ["Ga", 0.3824, 0.0027, 0.7826], ["Si", 0.7452, 0.7086, 0.5098], ["O", 0.705, 0.7379, 0.4637], ["O", 0.7033, 0.934, 0.8015], ["Si", 0.5076, 0.6163, 0.5091], ["O", 0.0744, 0.603, 0.5507], ["O", 0.8509, 0.0608, 0.5162], ["O", 0.5212, 0.8029, 0.8656], ["O", 0.269, 0.9981, 0.6806], ["Ga", 0.3238, 0.7077, 0.8139], ["O", 0.0029, 0.0337, 0.6218], ["O", 0.185, 0.2652, 0.9087], ["O", 0.3635, 0.8714, 0.9791], ["O", 0.0427, 0.1946, 0.9664], ["Si", 0.9876, 0.1005, 0.5077], ["Si", 0.9494, 0.2697, 0.8172], ["Si", 0.5998, 0.6847, 0.8558], ["O", 0.7296, 0.9406, 0.9484], ["O", 0.7577, 0.0967, 0.75], ["O", 0.7564, 0.5701, 0.9652], ["Ga", 0.4324, 0.602, 0.7051], ["Si", 0.7483, 0.3976, 0.7693], ["O", 0.1122, 0.829, 0.701], ["O", 0.4714, 0.7604, 0.5216], ["O", 0.505, 0.9322, 0.4545], ["O", 0.8857, 0.1673, 0.8472], ["O", 0.3905, 0.3359, 0.8053], ["O", 0.7147, 0.7178, 0.8282], ["Si", 0.1314, 0.1447, 0.9306], ["O", 0.4283, 0.5105, 0.5292], ["Si", 0.6108, 0.696, 0.6401], ["Ga", 0.258, 0.5276, 0.7424], ["O", 0.5898, 0.0102, 0.5561], ["O", 0.0462, 0.3528, 0.8379], ["O", 0.3829, 0.4988, 0.6475], ["O", 0.2409, 0.6505, 0.615], ["O", 0.6667, 0.1079, 0.4336], ["O", 0.7744, 0.321, 0.7259], ["O", 0.9738, 0.4494, 0.458], ["Si", 0.864, 0.6312, 0.636], ["O", 0.274, 0.43, 0.5802], ["O", 0.4399, 0.2495, 0.7298], ["O", 0.7341, 0.818, 0.5414], ["Si", 0.5145, 0.4446, 0.6305], ["Si", 0.501, 0.3719, 0.914], ["O", 0.9994, 0.6852, 0.6496], ["Ga", 0.8928, 0.447, 0.7047], ["Si", 0.935, 0.568, 0.5456], ["Ga", 0.3867, 0.8845, 0.4905], ["O", 0.7088, 0.1471, 0.9094], ["O", 0.1673, 0.5088, 0.8824], ["Si", 0.2543, 0.5083, 0.621], ["O", 0.8226, 0.5207, 0.754], ["Ga", 0.9834, 0.0193, 0.8557], ["O", 0.1259, 0.8726, 0.5797], ["O", 0.1271, 0.6209, 0.4357], ["O", 0.2223, 0.5699, 0.7954], ["O", 0.5625, 0.7097, 0.9658], ["O", 0.9052, 0.4296, 0.5329], ["Si", 0.2747, 0.1152, 0.6514], ["Si", 0.1166, 0.1077, 0.7773], ["O", 0.995, 0.2418, 0.4957], ["O", 0.6458, 0.6061, 0.5241], ["O", 0.233, 0.0752, 0.6063], ["O", 0.2664, 0.1512, 0.7758], ["O", 0.8883, 0.8217, 0.9935], ["O", 0.8602, 0.1404, 0.6778], ["Si", 0.3513, 0.1602, 0.4992], ["O", 0.217, 0.4453, 0.9577], ["Si", 0.7561, 0.1746, 0.7091], ["Ga", 0.249, 0.8046, 0.9315], ["O", 0.7553, 0.7263, 0.644], ["O", 0.4108, 0.1692, 0.6535], ["Si", 0.3925, 0.3911, 0.5552], ["O", 0.5452, 0.6958, 0.6845], ["Si", 0.2291, 0.4064, 0.9097], ["O", 0.8243, 0.3418, 0.8063], ["O", 0.9865, 0.6325, 0.7266], ["O", 0.6328, 0.161, 0.8141], ["Si", 0.9084, 0.1433, 0.6304], ["Si", 0.085, 0.3205, 0.6605], ["Ga", 0.5817, 0.8483, 0.561], ["O", 0.3665, 0.2664, 0.5327], ["O", 0.8774, 0.3586, 0.9842], ["O", 0.2446, 0.202, 0.4675], ["O", 0.24, 0.3671, 0.7428], ["O", 0.0758, 0.0799, 0.546], ["O", 0.7816, 0.3168, 0.4709], ["O", 0.9861, 0.2682, 0.6284], ["O", 0.0366, 0.0275, 0.4675], ["O", 0.371, 0.4034, 0.8958], ["O", 0.0998, 0.0368, 0.735], ["Si", 0.7977, 0.832, 0.8147], ["Si", 0.6337, 0.6021, 0.9419], ["O", 0.1961, 0.6103, 0.6982], ["O", 0.6025, 0.5564, 0.6235], ["Si", 0.0778, 0.6916, 0.6927], ["O", 0.833, 0.5111, 0.6608], ["O", 0.5449, 0.7858, 0.6096], ["O", 0.1023, 0.0289, 0.8174], ["O", 0.5856, 0.3416, 0.8732], ["Ga", 0.1068, 0.5033, 0.831], ["O", 0.7971, 0.1362, 0.5998], ["O", 0.3325, 0.0234, 0.5146], ["O", 0.6659, 0.6396, 0.8968], ["O", 0.2716, 0.7904, 0.469], ["O", 0.8781, 0.8835, 0.4339], ["O", 0.4983, 0.3698, 0.5891], ["O", 0.0129, 0.2108, 0.7774], ["O", 0.0295, 0.6397, 0.0082], ["O", 0.3353, 0.6723, 0.9475], ["O", 0.2865, 0.9, 0.7539], ["O", 0.5117, 0.5808, 0.8377], ["Si", 0.6497, 0.0538, 0.781], ["O", 0.0964, 0.7982, 0.9492], ["O", 0.9796, 0.5896, 0.8105], ["O", 0.0577, 0.0543, 0.9027], ["O", 0.8895, 0.8881, 0.8474], ["O", 0.5199, 0.997, 0.9099], ["O", 0.8647, 0.7694, 0.7752], ["O", 0.4817, 0.2688, 0.9486], ["Si", 0.3381, 0.2821, 0.7638], ["Ga", 0.1282, 0.7167, 0.5842], ["Si", 0.5015, 0.2318, 0.6856], ["O", 0.8703, 0.6002, 0.5884], ["Si", 0.9108, 0.3577, 0.49], ["O", 0.3086, 0.8842, 0.89], ["O", 0.5005, 0.5881, 0.4604], ["O", 0.2351, 0.067, 0.9551], ["O", 0.4221, 0.0034, 0.8354], ["Si", 0.6371, 0.0454, 0.9342], ["O", 0.5506, 0.3616, 0.6687], ["Si", 0.442, 0.9232, 0.875], ["O", 0.4777, 0.1663, 0.4733], ["O", 0.0221, 0.3564, 0.7032], ["O", 0.5251, 0.0283, 0.7579]]}, "structure_after_r2scan": {"lattice_angstrom": [[11.106, 0.0, 0.0], [0.0, 11.106, 0.0], [0.0, 0.0, 32.857]], "sites_fractional": [["Si", 0.9844, 0.9812, 0.4243], ["Ge", 0.2775, 0.274, 0.4202], ["Si", 0.029, 0.5182, 0.4217], ["Ge", 0.2276, 0.7364, 0.4217], ["Si", 0.5216, 0.0692, 0.44], ["Ge", 0.7396, 0.2451, 0.422], ["Si", 0.4703, 0.4952, 0.423], ["Ge", 0.7643, 0.784, 0.42], ["Si", 0.1271, 0.3781, 0.3788], ["Ge", 0.3953, 0.1229, 0.3808], ["Si", 0.1202, 0.8792, 0.3812], ["Ge", 0.3754, 0.6319, 0.3791], ["Si", 0.6167, 0.3833, 0.3836], ["Ge", 0.8892, 0.1327, 0.3828], ["Si", 0.6261, 0.8802, 0.3756], ["Ge", 0.879, 0.626, 0.382], ["Si", 0.0065, 0.2523, 0.3379], ["Ge", 0.2514, 0.0025, 0.34], ["Si", 0.0022, 0.7519, 0.3386], ["Ge", 0.2502, 0.5033, 0.337], ["Si", 0.5069, 0.2546, 0.3383], ["Ge", 0.7536, 0.0103, 0.3387], ["Si", 0.5026, 0.7523, 0.3376], ["Ge", 0.7466, 0.5017, 0.3399], ["Si", 0.1223, 0.125, 0.2958], ["Ge", 0.3778, 0.375, 0.2958], ["Si", 0.1223, 0.625, 0.2958], ["Ge", 0.3778, 0.875, 0.2958], ["Si", 0.6223, 0.125, 0.2958], ["Ge", 0.8778, 0.375, 0.2958], ["Si", 0.6223, 0.625, 0.2958], ["Ge", 0.8778, 0.875, 0.2958], ["Si", 0.0027, 0.0, 0.2535], ["Ge", 0.2472, 0.25, 0.2535], ["Si", 0.0027, 0.5, 0.2535], ["Ge", 0.2472, 0.75, 0.2535], ["Si", 0.5027, 0.0, 0.2535], ["Ge", 0.7472, 0.25, 0.2535], ["Si", 0.5027, 0.5, 0.2535], ["Ge", 0.7472, 0.75, 0.2535], ["Si", 0.1223, 0.375, 0.2113], ["Ge", 0.3778, 0.125, 0.2113], ["Si", 0.1223, 0.875, 0.2113], ["Ge", 0.3778, 0.625, 0.2113], ["Si", 0.6223, 0.375, 0.2113], ["Ge", 0.8778, 0.125, 0.2113], ["Si", 0.6223, 0.875, 0.2113], ["Ge", 0.8778, 0.625, 0.2113], ["Si", 0.0027, 0.25, 0.169], ["Ge", 0.2472, 0.0, 0.169], ["Si", 0.0027, 0.75, 0.169], ["Ge", 0.2472, 0.5, 0.169], ["Si", 0.5027, 0.25, 0.169], ["Ge", 0.7472, 0.0, 0.169], ["Si", 0.5027, 0.75, 0.169], ["Ge", 0.7472, 0.5, 0.169], ["Si", 0.1223, 0.125, 0.1268], ["Ge", 0.3778, 0.375, 0.1268], ["Si", 0.1223, 0.625, 0.1268], ["Ge", 0.3778, 0.875, 0.1268], ["Si", 0.6223, 0.125, 0.1268], ["Ge", 0.8778, 0.375, 0.1268], ["Si", 0.6223, 0.625, 0.1268], ["Ge", 0.8778, 0.875, 0.1268], ["Si", 0.9991, 0.005, 0.0844], ["Ge", 0.2499, 0.2457, 0.0836], ["Si", 0.0106, 0.4905, 0.0887], ["Ge", 0.2456, 0.7513, 0.0841], ["Si", 0.5106, 0.9953, 0.0841], ["Ge", 0.7449, 0.2424, 0.0829], ["Si", 0.5031, 0.4966, 0.0819], ["Ge", 0.7499, 0.7478, 0.0842], ["Si", 0.1038, 0.3559, 0.0444], ["Ge", 0.3882, 0.1264, 0.0419], ["Si", 0.1213, 0.8828, 0.0435], ["Ge", 0.3754, 0.6268, 0.041], ["Si", 0.6159, 0.3612, 0.0383], ["Ge", 0.8617, 0.1054, 0.0386], ["Si", 0.5984, 0.8424, 0.043], ["Ge", 0.8889, 0.6072, 0.0468], ["Si", 0.9627, 0.2577, 0.0015], ["Ge", 0.2647, 0.9924, 0.0032], ["Si", 0.0126, 0.7814, 0.993], ["Ge", 0.2111, 0.4983, 0.004], ["Si", 0.5162, 0.2182, 0.993], ["Ge", 0.7553, 0.9307, 0.0022], ["Si", 0.4101, 0.7262, 0.9799], ["Ge", 0.7731, 0.4711, 0.0067], ["O", 0.5908, 0.0982, 0.9795], ["O", 0.536, 0.475, 0.9407], ["O", 0.6085, 0.1434, 0.6874], ["Si", 0.1869, 0.9225, 0.7168], ["Si", 0.8995, 0.626, 0.7687], ["O", 0.3727, 0.3956, 0.4375], ["Ga", 0.6951, 0.1899, 0.858], ["Ga", 0.5012, 0.4062, 0.8248], ["O", 0.1296, 0.425, 0.6382], ["Ga", 0.7367, 0.0217, 0.5527], ["O", 0.1686, 0.2055, 0.667], ["Si", 0.0979, 0.9991, 0.5892], ["O", 0.5999, 0.4149, 0.7796], ["O", 0.8767, 0.6595, 0.5121], ["Ga", 0.3688, 0.9843, 0.7826], ["Si", 0.7447, 0.7185, 0.5133], ["O", 0.7039, 0.7586, 0.4683], ["O", 0.6914, 0.9298, 0.8042], ["Si", 0.5096, 0.6144, 0.509], ["O", 0.06, 0.5912, 0.5571], ["O", 0.8423, 0.0485, 0.5126], ["O", 0.4995, 0.787, 0.8683], ["O", 0.2626, 0.9919, 0.6821], ["Ga", 0.2982, 0.6857, 0.8213], ["O", 0.9961, 0.0208, 0.6246], ["O", 0.1788, 0.2499, 0.9066], ["O", 0.3519, 0.8666, 0.979], ["O", 0.0276, 0.1968, 0.9635], ["Si", 0.9789, 0.0931, 0.5079], ["Si", 0.9328, 0.2517, 0.8155], ["Si", 0.5799, 0.6723, 0.8559], ["O", 0.7174, 0.9358, 0.9492], ["O", 0.741, 0.0836, 0.7491], ["O", 0.7402, 0.5677, 0.9654], ["Ga", 0.4166, 0.5905, 0.707], ["Si", 0.7324, 0.3858, 0.768], ["O", 0.1146, 0.8128, 0.6955], ["O", 0.4675, 0.7567, 0.5214], ["O", 0.4966, 0.9317, 0.452], ["O", 0.8677, 0.15, 0.845], ["O", 0.3779, 0.3194, 0.8047], ["O", 0.6902, 0.7103, 0.827], ["Si", 0.1175, 0.1358, 0.9303], ["O", 0.4336, 0.5052, 0.5283], ["Si", 0.5969, 0.6873, 0.6428], ["Ga", 0.2409, 0.5101, 0.7438], ["O", 0.576, 0.0011, 0.553], ["O", 0.0269, 0.3359, 0.837], ["O", 0.3691, 0.4852, 0.6484], ["O", 0.2274, 0.6416, 0.6194], ["O", 0.6599, 0.106, 0.4315], ["O", 0.7553, 0.3075, 0.7242], ["O", 0.9758, 0.4421, 0.4591], ["Si", 0.8475, 0.6213, 0.6358], ["O", 0.2702, 0.4348, 0.5778], ["O", 0.4247, 0.2343, 0.7294], ["O", 0.7304, 0.8249, 0.547], ["Si", 0.5021, 0.4349, 0.632], ["Si", 0.4893, 0.3638, 0.9134], ["O", 0.9883, 0.6736, 0.647], ["Ga", 0.8728, 0.4274, 0.7027], ["Si", 0.922, 0.5652, 0.547], ["Ga", 0.3835, 0.8837, 0.49], ["O", 0.6929, 0.1392, 0.9087], ["O", 0.152, 0.4917, 0.8819], ["Si", 0.2429, 0.4986, 0.6209], ["O", 0.809, 0.5071, 0.7515], ["Ga", 0.9677, 0.0046, 0.8563], ["O", 0.1087, 0.8582, 0.5806], ["O", 0.1263, 0.6163, 0.4361], ["O", 0.2091, 0.5496, 0.797], ["O", 0.5434, 0.7063, 0.961], ["O", 0.889, 0.4303, 0.5319], ["Si", 0.2613, 0.1043, 0.651], ["Si", 0.102, 0.0886, 0.777], ["O", 0.9854, 0.2369, 0.4992], ["O", 0.6464, 0.6137, 0.526], ["O", 0.2233, 0.0583, 0.6061], ["O", 0.2519, 0.133, 0.7753], ["O", 0.8745, 0.8237, 0.9952], ["O", 0.8417, 0.1278, 0.6764], ["Si", 0.3478, 0.1592, 0.4988], ["O", 0.2177, 0.4277, 0.9566], ["Si", 0.7381, 0.1595, 0.708], ["Ga", 0.2309, 0.804, 0.9335], ["O", 0.7418, 0.7155, 0.6478], ["O", 0.3948, 0.1646, 0.6519], ["Si", 0.3895, 0.3897, 0.5548], ["O", 0.5284, 0.6867, 0.6866], ["Si", 0.2204, 0.3911, 0.9083], ["O", 0.8101, 0.3265, 0.8037], ["O", 0.9632, 0.6374, 0.7243], ["O", 0.6165, 0.1548, 0.8128], ["Si", 0.8946, 0.1259, 0.6295], ["Si", 0.0684, 0.3071, 0.6582], ["Ga", 0.5651, 0.8424, 0.563], ["O", 0.3614, 0.2653, 0.5323], ["O", 0.8705, 0.36, 0.9847], ["O", 0.2422, 0.2029, 0.4669], ["O", 0.2243, 0.3497, 0.7431], ["O", 0.0609, 0.0671, 0.5475], ["O", 0.7778, 0.3141, 0.4695], ["O", 0.9668, 0.2547, 0.6269], ["O", 0.0368, 0.0289, 0.4672], ["O", 0.3613, 0.3923, 0.8928], ["O", 0.0863, 0.0129, 0.7355], ["Si", 0.7802, 0.8207, 0.8157], ["Si", 0.6188, 0.5952, 0.941], ["O", 0.1725, 0.5858, 0.6996], ["O", 0.5889, 0.5481, 0.6261], ["Si", 0.065, 0.6783, 0.6918], ["O", 0.8231, 0.4967, 0.6583], ["O", 0.5343, 0.777, 0.6114], ["O", 0.0862, 0.0124, 0.8176], ["O", 0.5752, 0.3332, 0.8725], ["Ga", 0.0877, 0.4856, 0.8309], ["O", 0.7903, 0.105, 0.597], ["O", 0.327, 0.0222, 0.5135], ["O", 0.6522, 0.6237, 0.895], ["O", 0.2709, 0.7855, 0.4695], ["O", 0.8815, 0.8833, 0.4336], ["O", 0.4899, 0.3634, 0.5899], ["O", 0.999, 0.1926, 0.7761], ["O", 0.01, 0.6396, 0.0081], ["O", 0.3108, 0.6663, 0.9493], ["O", 0.2771, 0.8803, 0.7529], ["O", 0.4912, 0.5697, 0.8367], ["Si", 0.6344, 0.0435, 0.7812], ["O", 0.0781, 0.7981, 0.9498], ["O", 0.9666, 0.5751, 0.8073], ["O", 0.0421, 0.0458, 0.9026], ["O", 0.8757, 0.8714, 0.8483], ["O", 0.5075, 0.9873, 0.9098], ["O", 0.844, 0.7577, 0.7758], ["O", 0.4685, 0.2628, 0.9485], ["Si", 0.3229, 0.2644, 0.7638], ["Ga", 0.1032, 0.7052, 0.5929], ["Si", 0.486, 0.2205, 0.6852], ["O", 0.846, 0.5994, 0.5877], ["Si", 0.9048, 0.3535, 0.4904], ["O", 0.2925, 0.8809, 0.8918], ["O", 0.5099, 0.5843, 0.4603], ["O", 0.217, 0.0582, 0.9566], ["O", 0.41, 0.9871, 0.8351], ["Si", 0.6236, 0.0378, 0.9344], ["O", 0.5384, 0.3512, 0.67], ["Si", 0.4266, 0.9124, 0.8762], ["O", 0.4744, 0.1654, 0.4731], ["O", 0.0078, 0.3466, 0.701], ["O", 0.5114, 0.0122, 0.7581]]}, "definitions": "The barrier for holes is the channel's valence edge less the insulator's, and that for electrons is the insulator's conduction edge less the channel's. By our own rule, the glass's valence edge passes over one filled level for every 20 anions, which in oxides usually puts it 0.2 to 0.7 eV under the highest, and with nitrogen can put it further. Its conduction edge passes over up to as many empty levels that are spread over fewer than ten atoms.", "run_times": ["r²SCAN and HSE06 on the channel's crystal in our DFT code (8 atoms): 40 s on 16 vCPUs (AMD EPYC).", "melt, quench and vibrations of the glass with PET-MAD, 6 runs (114 atoms): 1,283 to 2,801 s each on 4 vCPUs (AMD EPYC, Intel Xeon).", "r²SCAN relaxation of the glass in our DFT code, 6 runs (114 atoms): 145 to 784 s each on 16 vCPUs (AMD EPYC, Intel Xeon).", "levels of the glass in our DFT code, once with HSE06 and twice with dielectric-dependent PBE0, 6 runs (114 atoms): 273 to 791 s each on 16 vCPUs (AMD EPYC, Intel Xeon).", "melt and quench of the insulator on the channel with PET-MAD, 10 runs (238 atoms): 671 to 2,438 s each on 16 vCPUs (AMD EPYC, Intel Xeon).", "r²SCAN relaxation of the stack in our DFT code, 10 runs (238 atoms): 186 to 750 s each on 16 vCPUs (AMD EPYC, Intel Xeon)."]}